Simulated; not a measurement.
{"formula": "SrSbS2I", "space_group": "P2_1/m", "property": "spin–orbit splittings at the band edges", "method": {"name": "r²SCAN with spin–orbit coupling", "program": "dft", "known_error": "In our tests on 11 semiconductors with no atom heavier than tellurium, r²SCAN's split-off energies were typically 5% under the measured ones (in Carrier and Wei, arXiv:cond-mat/0403409), while its gaps are usually too narrow, and its spin splittings have had only one test against measurement (Sakano et al., arXiv:1205.3005)."}, "notes": ["The bands, and so the gap, were made self-consistent with spin–orbit coupling, with no atom moved.", "The crystal has an inversion, which with time reversal keeps every level twofold, so no band's spins are split.", "Coordinates of k are in the reciprocal axes of the conventional cell.", "The remaining notes are on the crystal's structure and ground state.", "The gap in r²SCAN+rVV10 is typically 20 to 30% too narrow, by our tests."], "structure": {"cell": {"a": 7.368, "b": 5.273, "c": 8.906, "beta": 106.15}, "sites": [["Sr", "2e", 0.2009, 0.25, 0.4341], ["Sb", "2e", 0.1647, 0.25, 0.9224], ["S", "2e", 0.9313, 0.25, 0.0759], ["S", "2e", 0.9644, 0.25, 0.6566], ["I", "2e", 0.5723, 0.25, 0.3051]], "relaxed_in": "r²SCAN+rVV10", "starting_structure": "a calculated one from the Alexandria database"}, "values": {"r²SCAN_gap_without_the_coupling_eV": 2.02, "r²SCAN_gap_with_the_coupling_eV": 1.97, "valence_top_at": "zone-boundary point k = (0.5, 0, 0)", "conduction_bottom_at": "near k = (0.5, 0.39, −0.5)", "valence_spin_splitting_meV": 0, "valence_spin_splitting_coefficient_α_eV_Å": 0, "conduction_spin_splitting_meV": 0, "conduction_spin_splitting_coefficient_α_eV_Å": 0}, "ground_state": {"method": "r²SCAN+rVV10", "program": "dft", "energy_above_hull_meV_per_atom": 31, "magnetic_order": "none"}, "notes_on_the_results": {"notes": ["Without the coupling, neither edge is a threefold level that lies clear of the other bands, so no split-off energy is given."]}, "run_times": {"this_property": ["r²SCAN single point, 2 runs (10 atoms): 17 s (36 k-points) and 24 s (120 k-points) on 4 vCPUs (Intel Xeon).", "r²SCAN single point with band energies (10 atoms, 36 k-points, bands at 77 k-points): 5 s on 16 vCPUs (AMD EPYC).", "r²SCAN single point with band energies, 2 runs (10 atoms, 36 k-points): 26 s (bands at 46 k-points) and 26 s (bands at 15 k-points) on 4 vCPUs (Intel Xeon).", "r²SCAN+SOC single point with band energies (10 atoms, 36 k-points, with a search for the band edges over many further k-points): 15 s on 16 vCPUs (Intel Xeon).", "Together these used 12 vCPU-minutes."]}}